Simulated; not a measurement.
{"formula": "K2CaCdP2", "space_group": "Ibam", "property": "effective masses", "method": {"name": "r²SCAN+rVV10 without spin–orbit coupling or phonons, as the bare bands' conductivity masses, averaged over each edge's carriers at 300 K", "program": "The DFT code and BoltzTraP2 26.3.1", "known_error": "In our tests against HSE06 with spin–orbit coupling, r²SCAN's mean masses were 8% off for the electrons of 12 semiconductors and 13% off for the holes of nine, which were mostly too light."}, "notes": ["A carrier's mass is the harmonic mean over directions.", "The distance to the next band is the least at one k-point, among the states within 0.1 eV of the edge.", "Coordinates of k are in the reciprocal axes of the conventional cell.", "The remaining notes are on the crystal's structure and ground state.", "The gap in r²SCAN+rVV10 is typically 20 to 30% too narrow, by our tests."], "structure": {"cell": {"a": 6.646, "b": 14.976, "c": 6.719}, "sites": [["K", "8j", 0.2195, 0.3176, 0], ["Ca", "4a", 0, 0, 0.25], ["Cd", "4b", 0.5, 0, 0.25], ["P", "8j", 0.2371, 0.5977, 0]], "relaxed_in": "r²SCAN+rVV10", "starting_structure": "a calculated one from the Alexandria database"}, "values": {"electron_mass_mₑ": 0.27, "electron_masses_by_direction_mₑ": {"along c": 0.22, "along a": 0.3, "along b": 0.3}, "electron_density_of_states_mass_mₑ": 0.26, "effective_density_of_conduction_states_at_300_K_per_cm3": 3.3e+18, "conduction_bottom_at": "Γ", "distance_to_the_next_conduction_band_eV": 0.38, "hole_mass_mₑ": 1.3, "hole_masses_by_direction_mₑ": {"along a": 0.69, "along c": 1.4, "along b": 5.1}, "hole_density_of_states_mass_mₑ": 2.3, "effective_density_of_valence_states_at_300_K_per_cm3": 8.8e+19, "valence_top_at": "near k = (0.44, 0, 0)", "distance_to_the_next_valence_band_eV": 0.18}, "ground_state": {"method": "r²SCAN+rVV10", "program": "dft", "energy_above_hull_meV_per_atom": 0, "magnetic_order": "none"}, "run_times": {"this_property": ["r²SCAN+rVV10 single point with band energies, 6 runs (12 atoms, 32 k-points): from 8 s (bands at 34 k-points) to 33 s (bands at 320 k-points) on 16 vCPUs (Intel Xeon), summing to 2.0 min.", "BoltzTraP2, band interpolation and Boltzmann transport (12 atoms, 5 bands, 535 irreducible k-points): 14 s on 4 vCPUs (Intel Xeon).", "Together these used 33 vCPU-minutes."]}}